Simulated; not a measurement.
{"material": "amorphous Sb₂₆Te₅₈Se₁₆", "family": "selector and phase-change alloys", "design": {"base": "Te", "second": "Se", "second_percent": 16, "third": "Sb", "third_percent": 26, "fourth": null, "fourth_percent": 0}, "nominal_atomic_percent": {"Sb": 26.0, "Se": 16.0, "Te": 58.0}, "method": "One cell of this glass, which learned potentials quenched from the melt and DFT then relaxed. One cell's values scatter about the glass's. The melts were cooled under a load, which was chosen to bring six trial glasses near their measured densities. So fast a quench leaves more disorder than a real glass has, and the composition may really crystallise or unmix. VASP then calculated the cells in r²SCAN+rVV10 at one k-point, without spin. A cell counts as relaxed if no force is over 0.15 eV/Å. A learned potential proposes how the ions follow a strain or a field, and directions in which it slides are pinned. That can leave one cell's modulus a fifth too high. The moduli are Voigt's averages, an upper bound. Neighbours are counted within 0.4 Å of the sum of their covalent radii but not across four-membered rings, and their means are over the atoms. The mean bond length averages each kind of bond's median. The formation energy is from the elements' crystals and molecules, whose runs had their own cutoff and k-meshes, with no correction. The electrons' responses are plain r²SCAN's. The spectrum is of independent electrons on a finer mesh, with the empty bands raised by HSE06's shift. Tauc's line is fitted where α is 100,000 to 400,000 per cm. The index is at 1550 nm, from that spectrum alone. The index leaves out the defects' absorption, below the Tauc gap or under 0.25 eV in r²SCAN. A nearly gapless cell's index can be a fifth from the others'.", "check_against_measurements": {"summary": "Against measurements on chalcogenide films and glasses, this method's mean error, and its root-mean-square error in a change, were: density 3% low and 4% (32 cases, and 1 with no value); Young's modulus 14% low and 20% (32 cases); index 7% high and 11% (18 cases); dielectric constant κ 4% high and 24% (8 cases, and 2 with no value); Tauc gap 22% low and 29% (27 cases). Over amorphous materials of all sorts, they were 1% high and 2% for 50 bond lengths, and 1% high and 13% for 53 coordination numbers. Between like materials the Tauc gap did no better than predicting no change. There were too few cases to judge dielectric constant κ. No formation energy or thermal conductivity was compared.", "properties": {"density": {"bar": "met", "least_change_taken_as_resolved": "10%"}, "Young's modulus": {"bar": "missed, with an error in a change of 20%, against a bar of 13% and 44% for predicting no change", "least_change_taken_as_resolved": "22%"}, "refractive index": {"bar": "missed, with an error in a change of 11%, against a bar of 3.5% and 22% for predicting no change", "least_change_taken_as_resolved": "13%"}, "mean bond length": {"bar": "missed, with an error in a change of 2.7% among films, against a bar of 2% and 22% for predicting no change", "least_change_taken_as_resolved": "4%"}, "mean coordination number": {"bar": "missed, with an error in a change of 13% (15% among films), against a bar of 10% and 69% for predicting no change", "least_change_taken_as_resolved": "17%"}}, "failed": {"Tauc gap, between like materials": "an error in a change of 29%, against a bar of 9% and 24% for predicting no change"}}, "atoms_in_the_cell": {"Sb": 26, "Se": 16, "Te": 58}, "density_g_per_cm3": 5.813, "youngs_modulus_gpa": 22.482, "mean_coordination": 2.44, "mean_bond_length_angstrom": 2.837, "formation_energy_ev_per_atom": -0.009, "refractive_index": 4.99, "tauc_gap_ev": 0.522, "bulk_modulus_gpa": 18.978, "shear_modulus_gpa": 8.63, "hse06_gap_between_levels_at_gamma_ev": 0.287, "failures": ["It gave no response to a field. Its gap in r²SCAN is under 0.25 eV, which is too narrow for a finite field."], "structure_from_the_learned_potential": {"cubic_cell_side_angstrom": 14.856, "positions_angstrom": {"Sb": [[3.222, 6.209, 0.831], [13.474, 10.656, 12.01], [9.013, 14.366, 3.247], [14.76, 8.219, 5.679], [0.485, 13.756, 4.929], [7.366, 9.13, 6.396], [11.862, 11.435, 2.512], [8.303, 5.202, 1.36], [9.956, 9.18, 10.284], [9.251, 5.553, 5.858], [5.974, 5.647, 8.663], [13.663, 0.305, 1.184], [1.503, 13.351, 13.855], [6.878, 2.196, 13.883], [13.046, 2.303, 5.111], [5.474, 0.387, 2.183], [10.675, 0.698, 12.361], [3.555, 9.825, 13.245], [1.922, 2.089, 3.262], [3.731, 13.562, 8.695], [7.412, 14.447, 10.55], [2.217, 6.131, 8.268], [0.878, 9.939, 1.619], [5.091, 5.89, 4.502], [6.105, 14.288, 5.834], [8.311, 5.487, 12.203]], "Se": [[6.704, 13.077, 3.071], [9.053, 6.936, 14.474], [7.824, 1.528, 1.916], [1.649, 8.401, 14.322], [5.455, 0.588, 8.13], [14.775, 0.257, 12.875], [9.586, 1.005, 9.955], [3.836, 4.11, 8.497], [8.505, 7.456, 7.973], [11.205, 0.55, 0.447], [0.834, 1.389, 5.724], [9.217, 3.29, 13.451], [4.983, 1.454, 4.501], [4.686, 4.188, 1.939], [3.106, 13.383, 5.779], [12.805, 10.035, 9.422]], "Te": [[8.245, 10.333, 0.802], [2.076, 0.805, 9.441], [4.557, 9.495, 9.63], [12.755, 3.979, 13.535], [10.612, 4.32, 8.086], [5.477, 4.989, 13.001], [12.779, 2.57, 11.208], [12.161, 1.327, 7.652], [2.118, 4.821, 5.499], [13.731, 7.541, 9.349], [5.396, 9.619, 2.214], [13.735, 7.784, 1.35], [11.851, 13.535, 7.039], [14.419, 10.619, 4.318], [5.631, 2.014, 11.255], [11.961, 7.059, 13.17], [6.781, 4.177, 6.311], [10.129, 3.129, 4.234], [7.702, 3.633, 9.805], [10.016, 12.668, 0.613], [11.736, 13.014, 11.255], [8.035, 14.365, 13.343], [2.212, 10.317, 8.221], [0.292, 6.153, 3.715], [7.286, 8.607, 11.423], [9.511, 11.172, 4.17], [3.276, 2.564, 0.458], [10.924, 6.094, 10.695], [11.95, 7.758, 6.141], [4.739, 7.832, 6.579], [8.754, 0.415, 6.033], [5.564, 7.308, 14.63], [10.844, 9.762, 12.979], [3.196, 7.99, 3.059], [7.123, 10.822, 13.178], [14.613, 7.701, 11.97], [6.877, 11.44, 7.991], [12.585, 14.435, 3.76], [13.128, 4.817, 6.826], [9.272, 12.052, 9.682], [14.221, 3.011, 2.141], [14.027, 11.743, 0.158], [14.433, 12.697, 7.62], [7.565, 7.191, 3.406], [1.633, 11.485, 11.67], [14.642, 14.253, 10.225], [3.806, 11.519, 0.769], [0.187, 4.486, 9.573], [3.204, 7.361, 10.906], [3.481, 10.841, 5.815], [1.899, 14.287, 2.291], [4.863, 12.768, 11.381], [11.24, 8.67, 2.117], [2.069, 4.256, 11.697], [10.963, 4.879, 2.225], [4.17, 14.849, 13.121], [0.698, 3.887, 14.179], [10.845, 10.33, 6.464]]}}, "structure_relaxed_by_dft": {"cubic_cell_side_angstrom": 15.007, "positions_angstrom": {"Sb": [[3.227, 6.213, 0.958], [13.595, 10.884, 12.092], [8.894, 14.554, 3.156], [14.809, 8.347, 5.892], [0.464, 13.789, 4.95], [7.733, 9.12, 6.591], [11.912, 11.469, 2.606], [8.338, 5.269, 1.454], [10.083, 9.27, 10.406], [9.4, 5.295, 5.897], [6.197, 5.804, 8.851], [13.821, 0.467, 1.036], [1.537, 13.446, 14.019], [7.102, 2.008, 13.908], [13.184, 2.13, 5.077], [5.275, 0.165, 2.134], [11.042, 0.644, 12.528], [3.484, 9.812, 13.402], [1.945, 2.096, 3.347], [3.761, 13.858, 8.835], [7.664, 14.726, 10.41], [2.318, 6.171, 8.253], [0.793, 10.021, 1.588], [5.25, 6.06, 4.654], [6.024, 14.39, 5.827], [8.421, 5.518, 12.555]], "Se": [[6.767, 13.075, 3.181], [9.084, 7.0, 14.723], [7.544, 1.486, 1.844], [1.548, 8.445, 14.507], [5.461, 0.686, 8.098], [0.049, 0.295, 13.04], [9.887, 1.131, 10.138], [3.94, 4.272, 8.882], [8.662, 7.391, 8.273], [11.339, 0.647, 0.297], [0.678, 1.277, 5.816], [9.413, 3.318, 13.694], [4.892, 1.367, 4.434], [4.701, 4.379, 2.23], [3.042, 13.45, 5.728], [13.038, 10.226, 9.507]], "Te": [[8.215, 10.486, 0.742], [2.094, 0.956, 9.525], [4.535, 9.705, 9.733], [13.02, 4.111, 13.561], [10.972, 4.183, 8.121], [5.467, 5.1, 13.106], [13.141, 2.604, 11.306], [11.855, 1.143, 7.481], [2.263, 4.757, 5.689], [13.863, 7.701, 9.434], [5.297, 9.706, 2.25], [13.871, 7.745, 1.424], [12.061, 13.48, 6.786], [14.437, 10.679, 4.427], [5.97, 2.17, 11.203], [12.173, 7.248, 13.285], [6.782, 4.215, 6.511], [10.071, 3.062, 4.145], [8.008, 3.758, 9.942], [10.061, 12.599, 0.608], [11.899, 13.178, 11.186], [8.373, 14.484, 13.231], [2.177, 10.449, 8.345], [0.455, 6.199, 3.979], [7.439, 8.696, 11.487], [9.552, 11.368, 4.259], [3.594, 2.468, 0.823], [11.016, 6.286, 10.965], [12.04, 7.647, 6.135], [4.893, 7.935, 6.816], [8.626, 0.429, 5.968], [5.483, 7.4, 14.786], [10.974, 9.917, 13.092], [3.157, 8.082, 3.16], [7.033, 10.822, 13.278], [14.886, 7.891, 12.008], [6.973, 11.445, 8.096], [12.638, 14.634, 3.567], [13.333, 4.838, 6.773], [9.314, 12.17, 9.682], [14.424, 3.108, 2.171], [14.174, 11.99, 0.201], [14.544, 12.832, 7.792], [7.747, 7.226, 3.551], [1.671, 11.656, 11.833], [14.863, 14.515, 10.353], [3.663, 11.574, 0.82], [0.134, 4.609, 9.632], [3.011, 7.647, 11.061], [3.421, 10.938, 5.905], [1.773, 14.464, 2.339], [5.014, 13.098, 11.416], [11.395, 8.716, 2.179], [2.077, 4.396, 11.716], [11.005, 4.911, 2.268], [4.319, 0.147, 13.161], [0.721, 4.2, 14.2], [10.735, 10.194, 6.492]]}}, "run_times": ["melt and quench on a learned NEP in LAMMPS, and an anneal on PET-MAD-S 1.6, 6 runs (100 atoms): 865 to 1,418 s each on 4 vCPUs (AMD EPYC).", "r²SCAN+rVV10 relaxation in VASP, 6 runs (100 atoms): 1,301 to 2,966 s each on 16 vCPUs (AMD EPYC, Intel Xeon).", "a step, with no result, 4 runs: 90 to 5,961 s each on 16 vCPUs (AMD EPYC, Intel Xeon).", "r²SCAN+rVV10 elastic constants in VASP, 6 runs (100 atoms): 1,175 to 1,613 s each on 16 vCPUs (AMD EPYC, Intel Xeon).", "HSE06 levels in VASP, 4 runs (100 atoms): 167 to 271 s each on 16 vCPUs (AMD EPYC, Intel Xeon).", "r²SCAN optical spectrum in VASP, 4 runs (100 atoms): 383 to 773 s each on 16 vCPUs (AMD EPYC, Intel Xeon)."]}